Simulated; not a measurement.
{"formula": "MgMnCo2C", "space_group": "P4/mmm", "property": "Bader charges", "method": {"name": "r²SCAN, with Bader's analysis of the density", "program": "our DFT code", "known_error": "In our tests on over 100 crystals, our DFT code's and VASP's mean charges of an element differed by 0.01 e in the median, and by about 0.3 e at most, in perchlorates, where our DFT code's match a calculation with all the electrons."}, "notes": ["A Bader charge is not an oxidation state: in a salt it's usually smaller, and in an alloy it also counts how the atoms share the space.", "Our own script averages the atoms' charges, and gives any maximum of the density on a bond between two like atoms of a non-metal or metalloid to those atoms.", "Electrons between the atoms, as in an electride, count as an atom's unless the density has a maximum there.", "The remaining notes are on the crystal's structure and ground state.", "r²SCAN puts the magnetic metals Cr, Fe and Co too low in energy beside many of their compounds, so one that has been made can seem unstable, most of all where that element is among its competing phases.", "r²SCAN can give a metal moments that are too large, or that the real one lacks, and can choose the wrong order."], "caution": "The crystal's structure or ground state is in some doubt; see the notes after the results.", "structure": {"cell": {"a": 3.861, "c": 3.918}, "sites": [["Mg", "1a", 0, 0, 0], ["Mn", "1c", 0.5, 0.5, 0], ["Co", "2e", 0, 0.5, 0.5], ["C", "1d", 0.5, 0.5, 0.5]], "relaxed_in": "r²SCAN", "starting_structure": "a calculated one from the Alexandria database"}, "values": {"mean_charges_e": {"Mg": 1.57, "Mn": 0.27, "Co": -0.17, "C": -1.49}, "mean_basin_volumes_Å3": {"Mg": 5.5, "Mn": 13.9, "Co": 14.6, "C": 9.7}}, "ground_state": {"method": "r²SCAN", "program": "our DFT code", "energy_above_hull_meV_per_atom": 115, "magnetic_order": "antiferromagnetic"}, "notes_on_the_results": {"notes": ["The remaining notes are on the crystal's structure and ground state.", "In its magnetic order, a distortion strains the crystal by up to 1.6%, which is averaged out in the structure that is given."]}, "run_times": {"this_property": ["Our DFT code, r²SCAN single point with Bader charges (10 atoms, 9×9×9 k-mesh, spin-polarised): 43 s on 16 vCPUs (AMD EPYC)."]}}